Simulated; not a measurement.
{"material": "amorphous Si₅₁La₃₀Zr₁₉ oxynitride with 35% N", "nominal_atomic_percent": {"La": 11.65, "N": 21.4, "O": 39.75, "Si": 19.81, "Zr": 7.38}, "how_its_cells_were_made": "The learned potential PET-MAD-S 1.6 cooled 6 melts of about 102 atoms (starting temperature 3800 to 4300 K) at 83 to 95 K/ps, with its pressure corrected to DFT's, to 45% of their starting temperature, and then to 300 K in a few ps. VASP, in r²SCAN+rVV10 without spin, then relaxed each glass's atoms and volume at 0 K. Springs kept the hot anions from pairing. So fast a quench leaves more disorder than a real glass has, and the composition may really crystallise or unmix.", "cell": "Number 1 of 6. One cell's values scatter about the glass's.", "atoms_in_the_cell": {"La": 12, "N": 22, "O": 41, "Si": 20, "Zr": 8}, "structure": {"method": "A learned potential's quench, last relaxed in r²SCAN+rVV10 by our DFT code.", "cubic_cell_side_angstrom": 11.195, "positions_angstrom": {"La": [[7.76, 0.76, 10.69], [3.15, 1.03, 6.21], [9.85, 7.36, 5.3], [1.85, 4.72, 5.37], [1.27, 8.76, 1.28], [0.96, 3.17, 1.8], [8.56, 3.89, 3.97], [0.69, 4.04, 9.02], [3.36, 8.09, 8.82], [4.12, 5.83, 2.19], [4.59, 3.56, 10.41], [2.82, 8.56, 4.68]], "N": [[9.98, 0.27, 7.05], [6.84, 1.89, 5.75], [8.07, 1.89, 8.43], [8.64, 10.15, 9.2], [9.16, 4.51, 8.53], [5.2, 1.92, 3.56], [10.46, 7.12, 1.84], [4.9, 10.87, 1.83], [0.03, 5.54, 10.74], [0.28, 1.45, 3.3], [6.2, 3.51, 8.2], [4.29, 3.09, 6.01], [2.37, 10.46, 3.01], [7.47, 10.5, 6.51], [0.94, 7.1, 4.19], [1.71, 5.92, 1.75], [9.83, 2.85, 6.44], [5.47, 0.62, 7.83], [5.98, 5.44, 0.16], [6.19, 4.49, 4.72], [8.48, 6.21, 0.37], [0.88, 10.7, 5.21]], "O": [[6.65, 10.9, 3.99], [7.48, 9.3, 1.44], [0.21, 10.15, 9.67], [2.54, 4.65, 10.75], [10.17, 8.15, 10.65], [10.97, 10.1, 2.67], [2.79, 4.89, 7.55], [5.83, 8.95, 7.92], [9.6, 10.61, 0.43], [1.95, 8.54, 7.02], [7.66, 3.52, 10.57], [4.59, 10.11, 5.93], [8.96, 0.63, 4.37], [1.11, 2.24, 10.92], [4.15, 6.55, 4.44], [8.88, 5.28, 5.84], [2.38, 10.84, 0.37], [3.31, 1.72, 9.22], [8.86, 8.86, 3.6], [1.38, 2.49, 5.85], [2.13, 7.34, 10.64], [5.33, 6.68, 6.76], [5.47, 1.1, 10.46], [9.87, 8.94, 7.06], [8.15, 6.28, 3.76], [7.42, 0.87, 1.92], [3.62, 8.23, 1.96], [4.75, 3.57, 1.48], [7.49, 7.59, 6.2], [10.78, 1.91, 8.99], [2.98, 3.74, 3.32], [3.75, 10.34, 9.32], [0.03, 5.18, 6.9], [4.63, 5.92, 9.18], [7.8, 4.04, 1.88], [5.31, 8.0, 10.69], [6.99, 6.86, 8.92], [6.1, 7.39, 2.69], [1.63, 0.3, 7.84], [3.05, 1.65, 1.84], [10.97, 4.75, 3.36]], "Si": [[7.53, 4.81, 0.5], [6.01, 0.59, 2.75], [4.5, 0.56, 9.28], [5.85, 6.55, 10.1], [7.84, 3.61, 8.92], [5.8, 10.3, 6.98], [7.56, 0.4, 5.19], [3.22, 0.01, 1.75], [6.56, 7.52, 7.5], [8.89, 10.21, 7.52], [0.85, 11.04, 3.48], [9.73, 4.49, 6.95], [10.09, 6.63, 0.18], [0.39, 6.24, 2.83], [9.69, 1.76, 7.8], [4.02, 2.72, 2.61], [5.61, 2.9, 4.98], [6.58, 1.95, 7.49], [1.61, 5.9, 0.06], [9.9, 9.71, 10.24]], "Zr": [[0.54, 10.01, 7.12], [8.93, 10.51, 2.54], [1.48, 0.64, 9.88], [8.25, 7.44, 2.16], [4.72, 4.75, 7.19], [10.95, 1.42, 5.32], [6.25, 6.49, 4.72], [5.41, 8.85, 1.36]]}}, "density": {"method": "The volume that VASP's r²SCAN+rVV10 gave after the learned potential's quench.", "known_error": "It was 4% from the measured density (root mean square) in 45 oxide glasses and dense films.", "g_per_cm3": 4.64}, "thermal_conductivity": {"method": "Calculated by the harmonic theory of Allen and Feldman, in r²SCAN+rVV10 without spin, by our plane-wave PAW DFT code. That relaxed the cell's atoms again at its volume, to 0.003 eV/Å, and found its force constants by perturbation theory, at 500 eV and Γ. They were interpolated to 4×4×4 wavevectors, with the long-ranged forces of the Born charges. A mode's diffusivity sums its couplings to the others by the heat flux, and we gave that sum's delta function a Gaussian's standard deviation of 1.2 meV, which is four spacings of the lower half of the modes. The modes have Bose–Einstein statistics, and the structure is frozen at every temperature. Anharmonicity, the long free paths of sound waves, any electrons' heat and a film's interfaces are left out.", "known_error": "It usually reads low, and it failed its check on films. For about 55 bulk oxide glasses at room temperature, it gave a median 0.8 of the measured value, and 0.65 to 1.1 for eight in ten. About a quarter of those were measured as diffusivities, which we multiplied by our own heat capacities. For 19 oxide and nitride films the median was 0.8 too, but that range was 0.5 to 1.6, and it predicted the changes between one laboratory's films no better than assuming none. In–Zn and In–Ga–Zn oxides read 0.45 to 0.75, and no oxide of Hf or Zr could be checked. Other temperatures are nearly unchecked, and the cold values can be much lower still, as Si₃N₄'s was at 100 K.", "at_300_k_w_per_m_k": 0.73, "along_x_y_and_z_at_300_k_w_per_m_k": [0.701, 0.721, 0.767], "by_temperature_w_per_m_k": {"100 K": 0.369, "150 K": 0.507, "200 K": 0.606, "250 K": 0.677, "300 K": 0.73, "400 K": 0.799, "500 K": 0.839, "600 K": 0.865}}, "dielectric_response": {"method": "Perturbation theory in r²SCAN+rVV10 by our DFT code, on a shifted 2×2×2 mesh, with the ions' part from the harmonic modes at Γ. One soft mode can dominate that part in a cell.", "known_error": "These weren't themselves checked against measurements. In 356 oxide cells both constants were a median 2% above those of a method in VASP, whose static constant erred by about 25% against measured oxides. That one was 1.6 to 1.8 times too high for five of nine films with much La or Zr, and only 0.4 to 0.6 of the four highest measured constants, those of Nb₂O₅, SrTa₂O₆, LaLuO₃ and a bismuth borate.", "electronic_dielectric_constant": 4.11, "static_dielectric_constant": 16.2, "mean_born_charges_e": {"La": 4.14, "N": -2.62, "O": -2.3, "Si": 3.25, "Zr": 4.65}}, "run_times": ["r²SCAN+rVV10 relaxation, perturbation theory with a field and Allen–Feldman sums in our DFT code (103 atoms): 637 s on 16 vCPUs (AMD EPYC)."]}